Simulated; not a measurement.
{"material": "P6/mmm YSi₂(11-20) on Im-3m Ta(111)", "family": "joints between two conductors", "design": {"substrate": "Ta", "film": "YSi2 P6/mmm", "fit": 1}, "method": "One abrupt interface between two stoichiometric slabs in vacuum, at 0 K, with the film strained to the substrate. Indices are on the axes of each space group's standard setting. Each crystal was relaxed beforehand in r²SCAN+rVV10 in VASP. The learned potential PET-MAD ranked its faces and endings, and with D3 chose the arrangement, and but for magnetic metals and some other magnets set the film's thinning and inner displacements and each slab's far face, which DFT holds as they are. r²SCAN+rVV10 in our DFT code (PAW, 480 eV, dipole correction) relaxed up to 6 Å on each side of the interface, and the same atoms of each slab alone, for up to three pairs of endings. The values are those of the pair with the highest work of separation less the cost of its two cuts, which is the potential's less what the bare slabs gain in DFT.", "check_against_measurements": {"summary": "The works were compared with published values for 30 pairs. The 6 pairs of solid elements, whose values rest on estimated surface energies, were 0.27 J/m² off (root mean square), but the 24 of a metal on a carbide, nitride or boride, mostly measured as liquid drops and then raised by 28% (the median by which the solid metals' calculated surface energies exceed their liquids' measured surface tensions), were 1.3 J/m² too high on average, and their differences hardly beat predicting none (1.15 against 1.26 J/m²). The work functions of 41 faces, nearly all of elements, were 0.31 eV off, and 0.11 eV too low on average. Works between other compounds, and the distance, are unchecked. About a fifth of the library was added after this comparison: most of its magnets, ordered alloys and semimetals, every crystal of over 24 atoms, and those with Pr, Nd or a noble gas.", "properties": {"work of separation": {"bar": "missed, with an error in a change of 1.18 J/m², against a bar of 0.45 and 1.44 for predicting no change", "least_change_taken_as_resolved": "1.45 J/m²"}, "contact potential": {"bar": "missed, with an error in a change of 0.41 eV, against a bar of 0.30 and 0.82 for predicting no change", "least_change_taken_as_resolved": "0.45 eV"}}}, "warnings": ["Nothing tests how far the two crystals would react in time, or whether this interface could be grown. Other faces, endings or oxygen contents can give very different values."], "substrate": {"formula": "Ta", "space_group": "Im-3m", "lattice_lengths_A": [3.294, 3.294, 3.294], "face": "(111)", "cells_in_the_ending": 1, "outer_planes_before_relaxing": "Ta, Ta at 1.0 Å, Ta at 1.9 Å, Ta at 2.9 Å", "bare_work_function_eV": 3.93}, "film": {"formula": "YSi2", "space_group": "P6/mmm", "lattice_lengths_A": [4.067, 4.067, 3.975], "face": "(11-20)", "cells_in_the_ending": 1, "outer_planes_before_relaxing": "YSi₂, YSi₂ at 2.0 Å", "on_the_relaxed_bare_face": "each element's outermost atom lies at a depth of 0.0 Å for Si and 0.3 Å for Y", "note": "The lattice lengths are the unstrained crystal's, and the bare levels the strained film's.", "bare_work_function_eV": 3.84}, "fit": "2 cells of YSi₂(11-20) on 3 of Ta(111), with [1-101] along [1-21], in 56.4 Å² and 75 atoms; the film is strained by +1.5% and −0.8% in the plane and +0.3% along its normal", "values": {"work_of_separation_J_per_m2": 3.32, "shortest_distance_across_A": 2.63, "contact_potential_eV": -0.09}, "standard_errors": {}, "definitions": {"work_of_separation_J_per_m2": "The energy to part the interface into two relaxed slabs, with the film still strained.", "shortest_distance_across_A": "The shortest distance between an atom of the substrate and one of the film.", "contact_potential_eV": "The film's work function less the substrate's, on the bare faces that join."}, "search": ["the learned potential PET-MAD, with D3's dispersion, relaxed 32 placings, and has a work of separation of 3.62 J/m² for this one", "YSi₂ ends, before relaxing and in one cell of its face, in YSi₂, YSi₂ at 2.0 Å"], "other_endings": [], "bonding": "shortest distance across 2.63 Å (Si–Ta, the film's atom first); contacts within 1.17 times their covalent radii and 0.7 Å of both atoms' shortest: Si–Ta 23.1 per nm² at 2.63–3.28 Å, Y–Ta 3.5 per nm² at 2.75–2.77 Å", "structure": {"cell_A": [[0.0, 8.069, 0.0], [-6.988, -4.034, 0.0], [0.0, 0.0, 35.84]], "symbols": "Ta Ta Ta Ta Ta Ta Ta Ta Ta Ta Ta Ta Ta Ta Ta Ta Ta Ta Ta Ta Ta Ta Ta Ta Ta Ta Ta Ta Ta Ta Ta Ta Ta Ta Ta Ta Ta Ta Ta Y Si Si Y Si Si Y Si Si Y Si Si Y Si Si Y Si Si Y Si Si Y Si Si Y Si Si Y Si Si Y Si Si Y Si Si", "substrate_atoms": 39, "positions_from_the_learned_potential_A": [[-4.65, 0.0, 6.51], [-2.32, 1.34, 7.26], [-4.65, 2.69, 8.0], [-6.98, -4.03, 9.11], [-2.33, 1.35, 10.01], [-4.66, 2.69, 10.97], [-4.66, -0.0, 11.93], [-2.32, 1.36, 12.88], [-4.68, 2.71, 13.84], [-4.64, 0.02, 14.71], [-2.31, 1.4, 15.87], [-4.69, 2.64, 16.71], [-4.58, -0.27, 17.33], [-6.98, -4.03, 6.51], [-4.65, 5.38, 7.26], [-6.98, -1.35, 8.0], [-2.33, 4.04, 9.11], [-4.66, 5.38, 10.01], [-6.99, -1.34, 10.97], [0.0, 0.0, 11.93], [-4.67, 5.37, 12.87], [-6.98, -1.37, 13.84], [-0.02, -0.01, 14.87], [-4.7, -2.71, 15.77], [-0.06, 2.7, 16.71], [-0.02, -0.01, 17.77], [-2.32, 4.04, 6.51], [-6.98, 1.34, 7.26], [-2.32, 6.72, 8.0], [-4.65, 0.0, 9.11], [-6.99, 1.35, 10.01], [-2.33, -1.34, 10.97], [-2.33, 4.03, 11.93], [-6.97, 1.34, 12.88], [-2.31, -1.33, 13.74], [-2.31, 4.04, 14.71], [-6.94, 1.34, 15.87], [-2.26, -1.3, 16.49], [-2.52, 4.24, 17.33], [-0.17, -0.1, 29.04], [-3.06, 0.86, 29.32], [-0.78, 4.99, 29.33], [-1.92, 2.92, 27.27], [-1.32, 5.92, 27.24], [-2.51, -0.08, 27.24], [-0.17, 7.97, 25.2], [-3.08, 0.91, 25.22], [-0.75, 4.93, 25.22], [-1.91, 2.9, 23.21], [-1.35, 5.94, 23.21], [-2.51, -0.11, 23.21], [-0.2, -0.11, 21.15], [-3.09, 0.81, 21.16], [-0.85, 4.98, 21.15], [-1.83, 2.73, 19.49], [-1.2, 5.93, 18.79], [-2.45, 0.02, 18.81], [-3.67, -2.12, 29.04], [-6.55, -1.15, 29.32], [-4.27, 2.98, 29.33], [-5.41, 0.91, 27.27], [-4.81, 3.91, 27.24], [-6.01, -2.09, 27.24], [-3.66, 5.95, 25.2], [-6.58, -1.1, 25.22], [-4.24, 2.92, 25.22], [-5.42, 0.92, 23.21], [-4.81, 3.96, 23.21], [-5.97, -2.11, 23.21], [-3.65, -2.1, 21.01], [-6.54, -1.1, 21.21], [-4.22, 2.96, 21.21], [-5.53, 1.09, 19.5], [-4.63, 3.98, 18.97], [-5.86, -1.96, 18.97]], "relaxed_positions_A": [[-4.65, 0.0, 6.51], [-2.32, 1.34, 7.26], [-4.65, 2.69, 8.0], [-6.98, -4.03, 9.11], [-2.33, 1.35, 10.01], [-4.66, 2.69, 10.97], [-4.66, 0.0, 11.93], [-2.33, 1.36, 12.87], [-4.68, 2.71, 13.82], [-4.63, 0.02, 14.7], [-2.31, 1.41, 15.83], [-4.67, 2.64, 16.69], [-4.56, -0.23, 17.32], [-6.98, -4.03, 6.51], [-4.65, 5.38, 7.26], [-6.98, -1.35, 8.0], [-2.33, 4.04, 9.11], [-4.66, 5.38, 10.01], [-6.99, -1.34, 10.97], [0.0, 0.0, 11.93], [-4.66, 5.38, 12.88], [-6.97, -1.36, 13.82], [-0.01, -0.01, 14.83], [-4.71, -2.71, 15.76], [-0.06, 2.72, 16.7], [-0.0, 0.01, 17.74], [-2.32, 4.04, 6.51], [-6.98, 1.34, 7.26], [-2.32, 6.72, 8.0], [-4.65, 0.0, 9.11], [-6.99, 1.35, 10.01], [-2.33, -1.34, 10.97], [-2.33, 4.03, 11.93], [-6.96, 1.35, 12.87], [-2.3, -1.33, 13.74], [-2.32, 4.04, 14.69], [-6.92, 1.32, 15.8], [-2.25, -1.3, 16.53], [-2.5, 4.24, 17.3], [-0.18, -0.1, 29.06], [-3.06, 0.86, 29.34], [-0.78, 4.99, 29.34], [-1.93, 2.92, 27.29], [-1.33, 5.92, 27.26], [-2.52, -0.08, 27.25], [-0.18, 7.96, 25.22], [-3.09, 0.91, 25.24], [-0.75, 4.93, 25.24], [-1.93, 2.92, 23.27], [-1.37, 5.94, 23.23], [-2.51, -0.11, 23.22], [-0.21, -0.11, 21.22], [-3.1, 0.81, 21.17], [-0.85, 4.98, 21.19], [-1.84, 2.75, 19.53], [-1.15, 5.93, 18.79], [-2.42, 0.01, 18.85], [-3.67, -2.12, 29.06], [-6.56, -1.16, 29.34], [-4.28, 2.97, 29.34], [-5.42, 0.9, 27.29], [-4.82, 3.9, 27.26], [-6.02, -2.1, 27.25], [-3.67, 5.94, 25.22], [-6.58, -1.11, 25.24], [-4.25, 2.91, 25.24], [-5.43, 0.91, 23.26], [-4.84, 3.95, 23.22], [-5.97, -2.12, 23.23], [-3.65, -2.11, 21.13], [-6.55, -1.14, 21.22], [-4.23, 2.96, 21.22], [-5.52, 1.05, 19.56], [-4.62, 3.97, 18.97], [-5.85, -1.96, 18.96]], "largest_force_eV_per_A": 0.066}, "run_times": ["structure search with the learned potential PET-MAD and D3 (75 atoms): 113 s on 16 vCPUs (AMD EPYC).", "r²SCAN+rVV10 relaxation of a slab in our DFT code, 3 runs (36 to 75 atoms): 38 to 82 s each on 16 vCPUs (AMD EPYC, Intel Xeon).", "r²SCAN+rVV10 single point of a slab in our DFT code, 3 runs (36 to 75 atoms): 26 to 142 s each on 16 vCPUs (AMD EPYC, Intel Xeon)."]}